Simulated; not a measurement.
{"formula": "Zn2P3Cl", "space_group": "C2/c", "property": "band gap", "method": {"name": "HSE06, without phonons or spin–orbit coupling, but for the values that name the coupling", "program": "dft", "known_error": "In our tests on 150 semiconductors to which it gave 1 to 4 eV, HSE06 missed the measured gap by 0.3 eV on average, and was up to about 1 eV too narrow in ionic ones."}, "notes": ["HSE06's band edges were sought on its k-mesh, at points where the ground state's bands lie at or near their edges, and where its own levels pointed to a narrower gap. So a place that symmetry doesn't fix is usually taken from those bands, and is only rough.", "Coordinates of k are in the reciprocal axes of the conventional cell."], "values": {"band_gap_eV": 2.45, "gap_type": "indirect", "valence_top_at": "near k = (0.76, 0, −0.23)", "conduction_bottom_at": "near k = (0, 0.64, 0)", "least_direct_gap_eV": 2.73, "least_direct_gap_at": "zone-boundary point k = (0, 1, 0)", "band_gap_with_spin_orbit_eV": 2.45}, "structure": {"cell": {"a": 7.458, "b": 8.679, "c": 7.268, "beta": 99.66}, "sites": [["Zn", "8f", 0.2352, 0.1457, 0.273], ["P", "4e", 0, 0.787, 0.25], ["P", "8f", 0.126, 0.0464, 0.9636], ["Cl", "4e", 0, 0.3424, 0.25]], "relaxed_in": "r²SCAN", "starting_structure": "a calculated one from the Alexandria database"}, "ground_state": {"method": "r²SCAN", "program": "dft", "energy_above_hull_meV_per_atom": 44, "band_gap_eV": 1.95, "magnetic_order": "none"}, "notes_on_the_results": {"notes": ["Spin–orbit coupling doesn't change the gap in r²SCAN on this structure, and so is taken not to change HSE06's."]}, "run_times": {"this_property": ["HSE06 single point with band energies (12 atoms, 45 k-points, bands at 6 k-points): 13 s on 16 vCPUs (AMD EPYC).", "r²SCAN+SOC single point with band energies (12 atoms, 45 k-points, with a search for the band edges over many further k-points): 9 s on 16 vCPUs (AMD EPYC).", "Together these used 5.9 vCPU-minutes.", "Of these, the runs added for a study of the band edges with spin–orbit coupling (methods run: r²SCAN+SOC) used 2.4 vCPU-minutes.", "A calculation may also rest on runs that weren't added for it."]}}